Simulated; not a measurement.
{"formula": "NaTl2InI4", "space_group": "P2/m", "property": "effective masses", "method": {"name": "r²SCAN+rVV10 without spin–orbit coupling or phonons, as the bare bands' conductivity masses, averaged over each edge's carriers at 300 K", "program": "The DFT code and BoltzTraP2 26.3.1", "known_error": "Without spin–orbit coupling, masses in compounds of Tl, Pb, Bi, Po or At can be far off, and in our tests on two lead chalcogenides were about four times the measured ones or more."}, "notes": ["A carrier's mass is the harmonic mean over directions.", "The distance to the next band is the least at one k-point, among the states within 0.1 eV of the edge.", "Spin–orbit coupling on its heavy atoms can change the masses markedly.", "Coordinates of k are in the reciprocal axes of the conventional cell.", "The remaining notes are on the crystal's structure and ground state.", "Without spin–orbit coupling, the gap in r²SCAN+rVV10 of a halide of Tl or Pb is typically about 10% too narrow.", "With spin–orbit coupling a gap in r²SCAN+rVV10 is usually too narrow, so it needn't be nearer the real one than the gap without."], "structure": {"cell": {"a": 8.367, "b": 4.775, "c": 8.374, "beta": 108.99}, "sites": [["Na", "1a", 0, 0, 0], ["Tl", "1f", 0, 0.5, 0.5], ["Tl", "1g", 0.5, 0, 0.5], ["In", "1e", 0.5, 0.5, 0], ["I", "2m", 0.2425, 0, 0.7619], ["I", "2n", 0.2333, 0.5, 0.2312]], "relaxed_in": "r²SCAN+rVV10", "starting_structure": "a calculated one from the Alexandria database"}, "values": {"electron_mass_mₑ": 0.31, "electron_masses_by_direction_mₑ": {"along [101]": 0.24, "along b": 0.27, "along [10−1]": 0.58}, "electron_density_of_states_mass_mₑ": 0.34, "effective_density_of_conduction_states_at_300_K_per_cm3": 5e+18, "conduction_bottom_at": "zone-boundary point k = (0.5, 0.5, −0.5)", "distance_to_the_next_conduction_band_eV": 0.06, "hole_mass_mₑ": 0.3, "hole_masses_by_direction_mₑ": {"along b": 0.25, "at 12° from c": 0.3, "at 12° from the normal to the bc plane": 0.36}, "hole_density_of_states_mass_mₑ": 0.3, "effective_density_of_valence_states_at_300_K_per_cm3": 4.1e+18, "valence_top_at": "Γ", "distance_to_the_next_valence_band_eV": 1.88}, "ground_state": {"method": "r²SCAN+rVV10", "program": "dft", "energy_above_hull_meV_per_atom": 36, "magnetic_order": "none"}, "run_times": {"this_property": ["r²SCAN+rVV10 single point with band energies, 6 runs (8 atoms, 32 k-points): from 4 s (bands at 52 k-points) to 13 s (bands at 320 k-points) on 16 vCPUs, summing to 50 s.", "BoltzTraP2, band interpolation and Boltzmann transport (8 atoms, 3 bands, 747 irreducible k-points): 22 s on 4 vCPUs (AMD EPYC).", "Together these used 15 vCPU-minutes."]}}